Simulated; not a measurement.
{"formula": "CrPd3", "space_group": "I4/mmm", "property": "plasma frequency and Fermi velocity", "method": {"name": "r²SCAN", "program": "The DFT code and BoltzTraP2 26.3.1", "known_error": "In our tests on 28 metals, its plasma frequencies missed the measured ones by 13% in the median and were mostly too high, most of all in the magnets Fe and FeSn, at 1.7 and 2.6 times the measured."}, "notes": ["BoltzTraP2 interpolated the bands from 14400 irreducible k-points. The sums over the Fermi surface are at 300 K, without spin–orbit coupling, averaged over magnetic domains. The plasma frequency is Drude's, unscreened. All electrons are taken to have one mean free path λ, which isn't calculated. Correlations that make electrons heavier are left out.", "These are the figures of the magnetic order that is given, and can change much with that order.", "The remaining notes are on the crystal's structure and ground state.", "r²SCAN puts the magnetic metals Cr, Fe and Co too low in energy beside many of their compounds, so one that has been made can seem unstable, most of all where that element is among its competing phases.", "r²SCAN can give a metal moments that are too large, or that the real one lacks, and can choose the wrong order."], "values": {"plasma_frequency_eV": 4.58, "rms_fermi_velocity_1e5_m_per_s": 3.45, "resistivity_times_mean_free_path_1e-16_ohm_m2": 9.31, "lowest_plasma_frequency_eV": 4.05, "highest_plasma_frequency_eV": 4.82, "resistivity_times_mean_free_path_along_best_axis_1e-16_ohm_m2": 8.33, "resistivity_times_mean_free_path_along_worst_axis_1e-16_ohm_m2": 12.1}, "structure": {"cell": {"a": 3.882, "c": 7.826}, "sites": [["Cr", "2a", 0, 0, 0], ["Pd", "2b", 0, 0, 0.5], ["Pd", "4d", 0, 0.5, 0.25]], "relaxed_in": "r²SCAN", "starting_structure": "a calculated one from the Alexandria database"}, "ground_state": {"method": "r²SCAN", "program": "dft", "energy_above_hull_meV_per_atom": 15, "magnetic_order": "antiferromagnetic"}, "notes_on_the_results": {"notes": ["The plasma frequency is 4.82 eV in the ab plane and 4.05 along c, with a root mean square of 4.58. On their own k-mesh, these sums have 0.99 states per eV and atom at the Fermi level.", "The resistivity times λ is 8.33 × 10⁻¹⁶ Ω m² in the ab plane and 12.1 along c, with a harmonic mean of 9.31.", "The remaining notes are on the crystal's structure and ground state.", "The crystal lies 15 meV per atom above another structure of this formula, one from the Materials Project in space group Pm-3m."]}, "run_times": {"this_property": ["r²SCAN single point with band energies, 50 runs (8 atoms, 810 k-points, spin-polarised): from 21 s (bands at 533 k-points) to 56 s (bands at 520 k-points) on 16 vCPUs (Intel Xeon), summing to 30 min.", "BoltzTraP2, band interpolation and Boltzmann transport, 4 runs (8 atoms, 16 bands): from 9 s (108 irreducible k-points) to 30 s (1,863 irreducible k-points) on 4 vCPUs (AMD EPYC), summing to 60 s.", "BoltzTraP2, band interpolation and Boltzmann transport, 2 runs (8 atoms, 16 bands): 1.7 min (5,202 irreducible k-points) and 14 min (14,400 irreducible k-points) on 32 vCPUs (AMD EPYC).", "Together these used 16 vCPU-hours."]}}